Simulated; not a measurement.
{"formula": "K2Hf(OH)6", "space_group": "R-3", "property": "effective masses", "method": {"name": "r²SCAN+rVV10 without spin–orbit coupling or phonons, as the bare bands' conductivity masses, averaged over each edge's carriers at 300 K", "program": "The DFT code and BoltzTraP2 26.3.1", "known_error": "We have no test on bands as narrow as its holes', whose masses depend strongly on the functional, and whose real carriers often hop as small polarons, while in our tests the electrons' masses of 12 semiconductors were 8% off HSE06's."}, "notes": ["A carrier's mass is the harmonic mean over directions.", "The distance to the next band is the least at one k-point, among the states within 0.1 eV of the edge.", "Coordinates of k are in the reciprocal axes of the conventional cell.", "The remaining notes are on the crystal's structure and ground state.", "The gap in r²SCAN+rVV10 is typically 20 to 30% too narrow, by our tests."], "caution": "The crystal's structure or ground state is in some doubt; see the notes after the results.", "structure": {"cell": {"a": 6.822, "c": 11.673}, "sites": [["K", "6c", 0, 0, 0.3038], ["Hf", "3a", 0, 0, 0], ["O", "18f", 0.1167, 0.2857, 0.1026], ["H", "18f", 0.0444, 0.3519, 0.1496]], "relaxed_in": "r²SCAN+rVV10", "starting_structure": "a calculated one from the Open Quantum Materials Database"}, "values": {"electron_mass_mₑ": 0.48, "electron_masses_by_direction_mₑ": {"in the ab plane": 0.49, "along c": 0.47}, "electron_density_of_states_mass_mₑ": 0.47, "effective_density_of_conduction_states_at_300_K_per_cm3": 8.2e+18, "conduction_bottom_at": "Γ", "distance_to_the_next_conduction_band_eV": 0.71, "hole_mass_mₑ": 7.3, "hole_masses_by_direction_mₑ": {"in the ab plane": 7.0, "along c": 8.0}, "hole_density_of_states_mass_mₑ": 21, "effective_density_of_valence_states_at_300_K_per_cm3": 2.3e+21, "valence_top_at": "near k = (0.6, −0.1, 0.25)", "distance_to_the_next_valence_band_eV": 0.0}, "ground_state": {"method": "r²SCAN+rVV10", "program": "dft", "energy_above_hull_meV_per_atom": 6, "magnetic_order": "none"}, "notes_on_the_results": {"notes": ["The remaining notes are on the crystal's structure and ground state.", "The crystal's relaxation moved far from the starting structure.", "The crystal's strongest bonds, judged by their lengths, formed layers before its relaxation, and now form a three-dimensional network."]}, "run_times": {"this_property": ["r²SCAN+rVV10 single point with band energies, 5 runs (15 atoms, 4×4×4 k-mesh): from 7 s (bands at 70 k-points) to 14 s (bands at 320 k-points) on 16 vCPUs (Intel Xeon), summing to 49 s.", "r²SCAN+rVV10 single point with band energies (15 atoms, 4×4×4 k-mesh, bands at 1 k-point): 6 s on 4 vCPUs (Intel Xeon).", "BoltzTraP2, band interpolation and Boltzmann transport (15 atoms, 9 bands, 600 irreducible k-points): 11 s on 4 vCPUs (AMD EPYC).", "Together these used 14 vCPU-minutes."]}}